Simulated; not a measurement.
{"material": "P-62m Pd₂Si(11-21) on P4/mmm FePt(101)", "family": "joints between two conductors", "design": {"substrate": "FePt", "film": "Pd2Si", "fit": 1}, "method": "One abrupt interface between two stoichiometric slabs in vacuum, at 0 K, with the film strained to the substrate. Indices are on the axes of each space group's standard setting. Each crystal was relaxed beforehand in r²SCAN+rVV10 in VASP. The learned potential PET-MAD ranked its faces and endings, and with D3 chose the arrangement, and but for magnetic metals and some other magnets set the film's thinning and inner displacements and each slab's far face, which DFT holds as they are. r²SCAN+rVV10 in our DFT code (PAW, 480 eV, dipole correction) relaxed up to 6 Å on each side of the interface, and the same atoms of each slab alone, for up to three pairs of endings. The values are those of the pair with the highest work of separation less the cost of its two cuts, which is the potential's less what the bare slabs gain in DFT.", "check_against_measurements": {"summary": "The works were compared with published values for 30 pairs. The 6 pairs of solid elements, whose values rest on estimated surface energies, were 0.27 J/m² off (root mean square), but the 24 of a metal on a carbide, nitride or boride, mostly measured as liquid drops and then raised by 28% (the median by which the solid metals' calculated surface energies exceed their liquids' measured surface tensions), were 1.3 J/m² too high on average, and their differences hardly beat predicting none (1.15 against 1.26 J/m²). The work functions of 41 faces, nearly all of elements, were 0.31 eV off, and 0.11 eV too low on average. Works between other compounds, and the distance, are unchecked. About a fifth of the library was added after this comparison: most of its magnets, ordered alloys and semimetals, every crystal of over 24 atoms, and those with Pr, Nd or a noble gas.", "properties": {"work of separation": {"bar": "missed, with an error in a change of 1.18 J/m², against a bar of 0.45 and 1.44 for predicting no change", "least_change_taken_as_resolved": "1.45 J/m²"}, "contact potential": {"bar": "missed, with an error in a change of 0.41 eV, against a bar of 0.30 and 0.82 for predicting no change", "least_change_taken_as_resolved": "0.45 eV"}}}, "warnings": ["Nothing tests how far the two crystals would react in time, or whether this interface could be grown. Other faces, endings or oxygen contents can give very different values."], "substrate": {"formula": "FePt", "space_group": "P4/mmm", "lattice_lengths_A": [2.727, 2.727, 3.709], "face": "(101)", "cells_in_the_ending": 1, "outer_planes_before_relaxing": "FePt, FePt at 2.2 Å", "on_the_relaxed_bare_face": "each element's outermost atom lies at a depth of 0.0 Å for Fe and 0.3 Å for Pt", "bare_work_function_eV": 4.82}, "film": {"formula": "Pd2Si", "space_group": "P-62m", "lattice_lengths_A": [6.466, 6.466, 3.492], "face": "(11-21)", "cells_in_the_ending": 1, "outer_planes_before_relaxing": "Pd₂Si₂, Pd₃ at 0.6 Å, PdSi at 1.2 Å, Pd₂Si₂ at 2.5 Å", "on_the_relaxed_bare_face": "each element's outermost atom lies at a depth of 0.0 Å for Pd and 0.0 Å for Si", "note": "The lattice lengths are the unstrained crystal's, and the bare levels the strained film's.", "bare_work_function_eV": 5.1}, "fit": "1 cell of Pd₂Si(11-21) on 4 of FePt(101), with [2-1-1-3] along [1-2-1], in 50.2 Å² and 93 atoms; the film is strained by −2.6% and −3.2% in the plane and +3.5% along its normal", "values": {"work_of_separation_J_per_m2": 3.34, "shortest_distance_across_A": 2.34, "contact_potential_eV": 0.28}, "standard_errors": {}, "definitions": {"work_of_separation_J_per_m2": "The energy to part the interface into two relaxed slabs, with the film still strained.", "shortest_distance_across_A": "The shortest distance between an atom of the substrate and one of the film.", "contact_potential_eV": "The film's work function less the substrate's, on the bare faces that join."}, "search": ["the learned potential PET-MAD, with D3's dispersion, relaxed 32 placings, and has a work of separation of 3.85 J/m² for this one", "FePt ends, before relaxing and in one cell of its face, in FePt, FePt at 2.2 Å", "Pd₂Si ends, before relaxing and in one cell of its face, in Pd₂Si₂, Pd₃ at 0.6 Å, PdSi at 1.2 Å, Pd₂Si₂ at 2.5 Å", "FePt's (101) is (111) on the fcc-like axes that are often used for it", "the potential has no spin, and was given Cr in place of Fe", "in the search, ferromagnetic FePt kept its bulk's structure throughout"], "other_endings": [], "bonding": "shortest distance across 2.34 Å (Si–Pt, the film's atom first); contacts within 1.17 times their covalent radii and 0.7 Å of both atoms' shortest: Si–Pt 4.0 per nm² at 2.34 Å, Si–Fe 6.0 per nm² at 2.52–2.84 Å, Pd–Fe 15.9 per nm² at 2.68–3.02 Å, Pd–Pt 15.9 per nm² at 2.75–3.00 Å", "structure": {"cell_A": [[5.454, 4.604, 0.0], [-5.454, 4.604, 0.0], [0.0, 0.0, 38.4]], "symbols": "Fe Pt Fe Pt Fe Pt Fe Pt Fe Pt Fe Pt Fe Pt Fe Pt Fe Pt Fe Pt Fe Pt Fe Pt Fe Pt Fe Pt Fe Pt Fe Pt Fe Pt Fe Pt Fe Pt Fe Pt Fe Pt Fe Pt Fe Pt Fe Pt Si Pd Pd Pd Pd Pd Pd Si Si Si Pd Pd Pd Pd Pd Pd Si Si Si Pd Pd Pd Pd Pd Pd Si Si Si Pd Pd Pd Pd Pd Pd Si Si Si Pd Pd Pd Pd Pd Pd Si Si", "substrate_atoms": 48, "positions_from_the_learned_potential_A": [[-2.73, 5.73, 7.31], [-1.36, 8.04, 7.31], [2.73, 2.75, 9.5], [-1.36, 5.05, 9.5], [2.73, 4.36, 11.7], [-1.36, 6.66, 11.7], [-2.73, 5.98, 13.9], [4.09, 3.67, 13.9], [2.73, 2.99, 16.1], [-1.36, 5.29, 16.1], [-2.73, 4.6, 18.29], [-1.36, 6.91, 18.29], [-0.0, 1.13, 7.31], [1.36, 3.43, 7.31], [-0.0, 2.75, 9.5], [-4.09, 5.05, 9.5], [0.0, 4.36, 11.7], [1.36, 2.06, 11.7], [-0.0, 1.37, 13.9], [1.36, 3.67, 13.9], [0.0, 2.99, 16.1], [-4.09, 5.29, 16.1], [0.0, 0.0, 18.29], [1.36, 2.3, 18.29], [0.0, 5.73, 7.31], [1.36, 8.04, 7.31], [-0.0, 7.35, 9.5], [1.36, 5.05, 9.5], [-0.0, 8.96, 11.7], [1.36, 6.66, 11.7], [-0.0, 5.98, 13.9], [-4.09, 3.67, 13.9], [0.0, 7.59, 16.1], [1.36, 5.29, 16.1], [0.0, 4.6, 18.29], [1.36, 6.91, 18.29], [2.73, 5.73, 7.31], [-1.36, 3.43, 7.31], [-2.73, 2.75, 9.5], [4.09, 5.05, 9.5], [-2.73, 4.36, 11.7], [-1.36, 2.06, 11.7], [2.73, 5.98, 13.9], [-1.36, 3.67, 13.9], [-2.73, 2.99, 16.1], [4.09, 5.29, 16.1], [2.73, 4.6, 18.29], [-1.36, 2.3, 18.29], [2.72, 5.92, 30.99], [2.72, 3.62, 31.09], [-2.74, 5.58, 30.53], [-1.31, 3.15, 30.59], [1.29, 7.75, 30.6], [0.62, 5.08, 29.95], [4.82, 5.07, 29.95], [-0.91, 7.12, 30.05], [0.89, 2.52, 30.05], [-2.74, 3.97, 28.78], [2.72, 6.25, 28.53], [2.72, 3.54, 28.2], [-1.31, 5.78, 28.07], [1.29, 1.18, 28.07], [0.5, 7.77, 27.8], [-0.53, 3.17, 27.79], [4.53, 5.22, 27.4], [0.9, 5.22, 27.4], [-2.74, 6.39, 26.24], [-2.74, 4.01, 26.24], [2.72, 5.94, 25.74], [4.16, 3.59, 25.68], [1.28, 3.59, 25.68], [0.58, 0.93, 25.29], [-0.61, 5.54, 25.28], [-0.92, 2.99, 25.1], [0.92, 7.6, 25.09], [2.71, 4.25, 23.84], [-2.74, 6.52, 23.72], [-2.72, 3.82, 23.26], [-1.29, 1.45, 23.31], [1.27, 6.07, 23.32], [0.48, 3.46, 22.8], [-0.53, 8.04, 22.8], [-0.97, 5.45, 22.56], [0.96, 0.82, 22.56], [2.73, 6.82, 21.38], [2.73, 4.48, 21.38], [-2.69, 6.37, 20.84], [-1.37, 3.99, 20.58], [-4.08, 3.99, 20.6], [0.44, 6.02, 20.67], [-0.44, 1.41, 20.67], [-0.94, 8.11, 20.24], [0.94, 3.5, 20.23]], "relaxed_positions_A": [[-2.73, 5.73, 7.31], [-1.36, 8.04, 7.31], [2.73, 2.75, 9.5], [-1.36, 5.05, 9.5], [2.73, 4.36, 11.7], [-1.36, 6.66, 11.7], [-2.72, 5.93, 13.92], [4.09, 3.65, 13.89], [2.74, 2.88, 16.12], [-1.37, 5.15, 16.16], [-2.74, 4.63, 18.42], [-1.35, 6.83, 18.35], [0.0, 1.13, 7.31], [1.36, 3.43, 7.31], [0.0, 2.75, 9.5], [-4.09, 5.05, 9.5], [0.0, 4.36, 11.7], [1.36, 2.06, 11.7], [0.02, 1.33, 13.93], [1.37, 3.64, 13.89], [0.09, 2.86, 16.04], [-4.08, 5.16, 16.15], [-0.1, 0.02, 18.25], [1.34, 2.24, 18.34], [0.0, 5.73, 7.31], [1.36, 8.04, 7.31], [0.0, 7.35, 9.5], [1.36, 5.05, 9.5], [0.0, 8.96, 11.7], [1.36, 6.66, 11.7], [-0.03, 5.94, 13.93], [-4.1, 3.64, 13.89], [-0.09, 7.47, 16.05], [1.38, 5.2, 16.13], [0.1, 4.63, 18.25], [1.38, 7.05, 18.16], [2.73, 5.73, 7.31], [-1.36, 3.43, 7.31], [-2.73, 2.75, 9.5], [4.09, 5.05, 9.5], [-2.73, 4.36, 11.7], [-1.36, 2.06, 11.7], [2.73, 5.93, 13.88], [-1.36, 3.64, 13.89], [-2.73, 2.86, 15.97], [4.08, 5.21, 16.13], [2.75, 4.68, 18.47], [-1.39, 2.46, 18.16], [2.73, 6.01, 30.98], [2.73, 3.72, 31.08], [-2.73, 5.67, 30.52], [-1.3, 3.25, 30.58], [1.3, 7.85, 30.59], [0.63, 5.17, 29.94], [4.82, 5.17, 29.94], [-0.9, 7.22, 30.04], [0.9, 2.62, 30.04], [-2.73, 4.07, 28.76], [2.73, 6.34, 28.52], [2.73, 3.64, 28.19], [-1.3, 5.88, 28.06], [1.3, 1.28, 28.06], [0.51, 7.87, 27.79], [-0.52, 3.26, 27.78], [4.54, 5.31, 27.39], [0.91, 5.32, 27.39], [-2.73, 6.49, 26.23], [-2.73, 4.1, 26.23], [2.73, 6.04, 25.73], [4.17, 3.68, 25.66], [1.28, 3.68, 25.67], [0.58, 1.04, 25.24], [-0.59, 5.64, 25.23], [-0.93, 3.12, 25.04], [0.93, 7.72, 25.04], [2.72, 4.39, 23.84], [-2.73, 6.64, 23.74], [-2.73, 3.97, 23.22], [-1.3, 1.59, 23.25], [1.3, 6.2, 23.25], [0.52, 3.57, 22.85], [-0.53, 8.17, 22.85], [-0.94, 5.6, 22.53], [0.94, 0.99, 22.53], [2.73, 6.86, 21.3], [2.73, 4.5, 21.36], [-2.74, 6.38, 20.88], [-1.34, 4.02, 20.63], [-4.12, 4.02, 20.64], [0.5, 6.01, 20.56], [-0.5, 1.41, 20.55], [-0.93, 8.04, 20.31], [0.93, 3.44, 20.31]], "largest_force_eV_per_A": 0.059}, "run_times": ["structure search with the learned potential PET-MAD and D3 (93 atoms): 163 s on 16 vCPUs (AMD EPYC).", "r²SCAN+rVV10 relaxation of a slab in our DFT code, 3 runs (45 to 93 atoms): 47 to 713 s each on 16 vCPUs (AMD EPYC).", "r²SCAN+rVV10 single point of a slab in our DFT code (93 atoms): 417 s on 60 vCPUs (Intel Xeon).", "r²SCAN+rVV10 single point of a slab in our DFT code, 2 runs (45 to 48 atoms): 55 to 188 s each on 16 vCPUs (AMD EPYC)."]}